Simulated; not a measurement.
{"title": "Selective deposition: binding and first reactions of B₂H₆ [diborane] on amorphous SiO₂ with 4.1 OH per nm²", "notation": "A star marks what is bound to the surface.", "series": [{"series": "Selective deposition: B₂H₆ [diborane] on each surface", "what_changes": "the surface"}, {"series": "Selective deposition: each precursor on amorphous SiO₂ with 4.1 OH per nm²", "what_changes": "the precursor"}], "method": {"slab": "The slab was cut from a glass that the learned potential PET-MAD-S 1.6 quenched from the melt, and that r²SCAN+rVV10 relaxed to zero stress. Its lower part is held, and the cut bonds there are capped with H or OH. That potential chose which silanols to condense, and annealed the top, and r²SCAN+rVV10 then chose among several forms. For this record DFT relaxed all but the 34 held atoms of the slab's 101 (Si₂₉H₁₂O₆₀), in a periodic cell of 12.05 by 12.04 Å at 91° (1.45 nm²) that is 30 Å high.", "dft": "Plane-wave PAW DFT, with a cutoff of 540 eV (around which the plane waves fade out), the Γ point alone, Gaussian smearing of 0.01 eV and a dipole correction. Each gas is one molecule in a box, at the same cutoff. Structures were converged on r²SCAN+rVV10's own forces, to 0.03 eV/Å unless a doubt says otherwise, by our optimiser, in which a learned potential only chooses the next point. Each energy is then a single point with a search for lower electronic states, magnetic ones included. The values in HSE06-D3(BJ), optB88-vdW, rev-vdW-DF2 and ωB97M-V are such single points on r²SCAN+rVV10's structures, and not those methods' own minima or saddles.", "search_for_poses": "Poses of the whole molecule were proposed by the learned potential PET-MAD-S 1.6.0 and another learned potential, from 240 starts and by brief heating. DFT relaxed 6 of the lowest. The bound state is the lowest that stayed whole, of those and of the reactions' own starts, and a lower one may exist.", "search_for_reactions": "The sorts of reaction were chosen by rule, from the molecule's groups and the face's sites. Each was searched with the potential PET-MAD (PET-MAD-S 1.6, learned from r²SCAN without spin), with D3(BJ) added, from many docked starts at a few sites of each kind and from the lowest poses, by climbing from half-made bonds and by driving them. A second search with a learned potential proposed further paths. DFT followed the likeliest paths of the likeliest sorts, going by their tops and by how firmly their products are held. A product is its own path's, and a lower one may lie at another site. A saddle has a negative curvature in DFT, and was followed down on both sides. No barrier was searched for between the gas, the bound state and a path's own start. A lower path, or another reaction altogether, may exist.", "warnings": "The optimiser's points go through the program's interface for dynamics, which can warn of a trajectory's energy whenever the search jumps to an unrelated structure. A real change of electronic state at a given structure shows against its single point, and is then listed as a doubt.", "states": "All of these are r²SCAN+rVV10's, unless a key names another method. An atom's number is its place in the cell, and a bonded neighbour is any atom within about 1.3 times the sum of the covalent radii, which at a saddle can be a mere contact. Energies count from the surface before the step, with any arriving gas far away. An imaginary wavenumber is from DFT's curvature along a direction that the optimiser's model gave, so its size is a lower limit. A slab's gap and edges are those of the whole thin slab at its k-points, surface states and underside included, so they aren't the material's own. Where a molecule has no bound empty level, its LUMO is a state of its box. The dipole is the whole cell's, and is positive where its positive end is on top. Lists of vibrations hold the other atoms still, and so can give a smaller imaginary one. Positions are those of the molecule and the atoms that hold it, with the vacuum along +z."}, "known_errors": ["This method's transition states missed our check against measurements: r²SCAN+rVV10 put 18 of 19, mostly of small molecules on silicon and metals, lower against the gas than experiments do, and was off by 0.38 eV on average (76% of their mean size, or 3.7 decades in a rate at 250 °C), and rev-vdW-DF2 by 0.30 eV (59%). A second check judged r²SCAN+rVV10's mean errors by pass marks that we fixed beforehand. Its measurements are mostly of small molecules, and its desorptions mostly of weakly bound ones, near 200 K. The 55 free-energy barriers to desorption from metals were 22% off, mostly too high, which passes, but is no better than guessing one value for all (rev-vdW-DF2 was 30% off, mostly too low, and misses). Without Au and Ag r²SCAN+rVV10's error is 32%, which would miss. The 31 on bare oxides and graphite were 18% off, which passes (rev-vdW-DF2 was 29% off, and misses). The 20 prefactors of desorption were 1.5 decades off, mostly too high, which only just passes, but is no better than guessing one value for all. The 16 free-energy barriers to a first reaction on metals were 26% off, mostly too low, which misses (rev-vdW-DF2 was 26% off, mostly too low, and misses). The 14 free-energy barriers to a layer's decomposition on metals were 51% off, mostly too high, which misses, and is no better than guessing one value for all (rev-vdW-DF2 was 50% off, and misses). The worst was four times too high, in a perfect layer that left its fragments no free site, and 3 more layers gave no value. The 10 chances that a precursor reacts at a collision were 4.2 decades off, too high in 8, which misses, and is no better than guessing one value for all (rev-vdW-DF2 was 4.0 decades off, too high in 8, and misses). About half of those references are our estimates from the dose that saturates a face, whereas the calculation is for its best site. The 12 chances that H₂ or CH₄ reacts at a collision with a metal were 1.6 decades off, too high in 12, which passes (rev-vdW-DF2 was 1.0 decades off, too high in 10, and passes). The 43 full layers' densities were 27% off, which misses. On metals the outcome was right for 42 of 43 molecules that react on heating, and 18 of 27 that leave whole, which misses. Another 5 of its slowest cases hadn't ended. No rate was checked for a precursor of Mo, Ru or Hf, on a native oxide, or for any precursor on a layer.", "In r²SCAN+rVV10, 39 bound states moved by 0.02 eV on average (1% of the binding), and by 0.2 eV at most. The tops of 34 fastest reactions moved by 0.11 eV (11% of the barrier): four were lower by 0.1 to 0.5 eV, and three were higher, the worst by 0.8 and 1.2 eV. Once a slower reaction's top fell by 0.5 eV, which made it the fastest. Both searches share their potentials and their rules for sites, so they can miss the same path.", "Outside the rates, energies are electronic ones, extrapolated to no smearing, with no zero-point, thermal or entropy terms and no spin–orbit coupling. They hold for this slab and coverage, and the slab's size wasn't varied for this case.", "The face is one ideal slab, without steps, defects or impurities other than any that its description names, and it carries one such molecule in each cell.", "These are calculated steps on ideal slabs, and no forecast of whether or where a film grows, even where the methods agree. A rule that we built on such steps called 22 of 50 published cases of selective deposition rightly (44%), where always saying “no selectivity” gets 25.", "The SiO₂ slab isn't in its lowest form. The values here count from the slab as it was prepared, unless they say otherwise."], "doubts": ["This is one patch of 1.5 nm² of one glass, whose sites differ from each other and from other patches'. It has strained small rings, and hollows about 5 Å deep."], "binding": {"value": {"quantity": "adsorption energy, which is negative where it binds. With its sign turned it's the barrier to desorption, if none lies in the way of adsorption", "eV": {"r²SCAN+rVV10": -0.38, "HSE06-D3(BJ)": -0.44, "optB88-vdW": -0.52, "rev-vdW-DF2": -0.39, "ωB97M-V": -0.41}, "agreement": "The slab's 5 methods with dispersion agree on the sign, and span 0.14 eV, or 37% of r²SCAN+rVV10's value."}, "relaxed_poses_above_the_lowest_in_r²SCAN+rVV10_eV": "0.00, 0.00, 0.00, 0.01, 0.01, 0.05. These are the relaxations' own energies, before any search for a lower magnetic state.", "held_by": "no bond or hydrogen bond, going by distances", "shortest_distances_Å": {"its B to the face's H": 2.43}, "states": {"the surface alone": {"bonded_neighbours_Å": {"H101": "O100 0.96"}, "bader_charges_e": {"H101": 0.62}, "gap_eV": {"r²SCAN+rVV10": 6.22, "HSE06-D3(BJ)": 7.34}, "band_edges_from_the_vacuum_eV": {"r²SCAN+rVV10": {"highest_filled": -8.15, "lowest_empty": -1.93}, "HSE06-D3(BJ)": {"highest_filled": -9.09, "lowest_empty": -1.75}}, "dipole_e_Å": -0.49}, "the free molecule": {"bonded_neighbours_Å": {"B102": "H105 1.19, H103 1.19, H108 1.31, H104 1.31, B106 1.75", "B106": "H107 1.19, H109 1.19, H108 1.31, H104 1.31, B102 1.75", "H109": "B106 1.19"}, "bader_charges_e": {"B102": 1.89, "B106": 1.89, "H109": -0.61}, "homo_lumo_gap_eV": {"r²SCAN+rVV10": 6.54, "HSE06-D3(BJ)": 7.48}}, "the bound molecule": {"bonded_neighbours_Å": {"H101": "O100 0.96", "B102": "H103 1.19, H105 1.19, H104 1.33, H108 1.33, B106 1.75", "B106": "H109 1.19, H107 1.19, H108 1.30, H104 1.30, B102 1.75", "H109": "B106 1.19"}, "bader_charges_e": {"H101": 0.63, "B102": 1.89, "B106": 1.88, "H109": -0.61, "sum over the atoms from the gas": 0.02}, "gap_eV": {"r²SCAN+rVV10": 6.13, "HSE06-D3(BJ)": 7.42}, "dipole_e_Å": -0.44}}, "vibrations": {"method": "r²SCAN+rVV10, harmonic, with imaginary wavenumbers written as negative", "moving_atoms": "H6B2", "zero_point_energy_less_the_reactants_eV": 0.03, "wavenumbers_per_cm": [2711, 2647, 2611, 2565, 2180, 2051, 1850, 1680, 1213, 1175, 985, 974, 946, 908, 900, 851, 825, 349, 134, 112, 91, 74, 58, 23]}, "positions_Å": "O100 11.11 5.33 15.88; H101 11.90 4.83 16.11; B102 15.16 2.45 15.38; H103 15.18 1.35 15.82; H104 13.92 2.73 15.00; H105 15.92 2.82 14.54; B106 13.98 3.59 15.98; H107 13.98 4.70 15.53; H108 15.19 3.31 16.39; H109 13.20 3.26 16.82"}, "reactions": [{"sort": "exchange of its H with the face's O–H", "equation": "O–H* + B₂H₆ → O–BH₂* + BH₃* + H₂, with further changes of bonds", "reacting_bonds": {"where_the_path's_search_began": "at an OH bonded to one Si, with that group's own hydrogen", "bonds_to_form": ["H93–H104", "B102–O92"], "bonds_to_break": ["O92–H93", "B102–H104"], "bonds_free_to_break_or_stay": ["B106–H104"]}, "outcome": "Two saddles were found on the path. The product has a lower form, which a learned potential found and DFT relaxed, and the way to it wasn't calculated.", "doubts": ["Some of these results are doubtful; see the notes after them."], "values": [{"quantity": "barrier, from the bound molecule to the highest saddle", "eV": {"r²SCAN+rVV10": 0.89, "HSE06-D3(BJ)": 0.95, "optB88-vdW": 0.97, "rev-vdW-DF2": 0.92, "ωB97M-V": 0.98}, "agreement": "The slab's 5 methods with dispersion span 0.09 eV, or 10% of r²SCAN+rVV10's value."}, {"quantity": "energy of the highest saddle, from the reactants apart", "eV": {"r²SCAN+rVV10": 0.51, "HSE06-D3(BJ)": 0.51, "optB88-vdW": 0.46, "rev-vdW-DF2": 0.53, "ωB97M-V": 0.56}, "agreement": "The slab's 5 methods with dispersion agree on the sign, and span 0.10 eV, or 20% of r²SCAN+rVV10's value."}, {"quantity": "reaction energy with all the products on the surface, from the reactants apart", "eV": {"r²SCAN+rVV10": -0.08, "HSE06-D3(BJ)": -0.05, "optB88-vdW": -0.29, "rev-vdW-DF2": -0.12, "ωB97M-V": -0.11}, "agreement": "The slab's 5 methods with dispersion agree on the sign, and span 0.24 eV, about a value near zero."}, {"quantity": "reaction energy with the by-product in the gas, from the reactants apart", "eV": {"r²SCAN+rVV10": 0.11, "HSE06-D3(BJ)": 0.19, "optB88-vdW": -0.16, "rev-vdW-DF2": 0.05, "ωB97M-V": -0.04}, "agreement": "The slab's 5 methods with dispersion disagree on the sign, and span 0.35 eV, or 318% of r²SCAN+rVV10's value."}, {"quantity": "the same, with the product in its settled form", "eV": {"r²SCAN+rVV10": -0.09, "HSE06-D3(BJ)": -0.01, "optB88-vdW": -0.37, "rev-vdW-DF2": -0.18, "ωB97M-V": -0.22}, "agreement": "The slab's 5 methods with dispersion agree on the sign, and span 0.36 eV, about a value near zero."}, {"quantity": "desorption energy of the by-product, which includes the surface's relaxation afterwards, with no barrier searched for", "eV": {"r²SCAN+rVV10": 0.18, "HSE06-D3(BJ)": 0.24, "optB88-vdW": 0.13, "rev-vdW-DF2": 0.17, "ωB97M-V": 0.07}, "agreement": "The slab's 5 methods with dispersion agree on the sign, and span 0.17 eV, or 94% of r²SCAN+rVV10's value."}], "notes": ["Where two minima follow each other on the path, the saddle between them wasn't located. They can differ in conformation or in bonding."], "states": [{"state": "the path's start", "is": "a minimum", "energy_eV": -0.38, "lengths_Å": {"H93–H104": 3.26, "B102–O92": 3.99, "O92–H93": 0.96, "B102–H104": 1.33, "B106–H104": 1.3}, "bonded_neighbours_Å": {"O92": "H93 0.96, Si71 1.62", "H93": "O92 0.96", "B102": "H105 1.19, H103 1.19, H108 1.33, H104 1.33, B106 1.74", "H104": "B106 1.30, B102 1.33", "B106": "H109 1.19, H107 1.20, H104 1.30, H108 1.31, B102 1.74"}, "bader_charges_e": {"O92": -1.44, "H93": 0.61, "B102": 1.89, "H104": -0.66, "B106": 1.89, "sum over the atoms from the gas": 0.02}, "gap_eV": {"r²SCAN+rVV10": 6.24, "HSE06-D3(BJ)": 7.41}, "dipole_e_Å": -0.47}, {"state": "saddle 1", "is": "a saddle", "energy_eV": 0.51, "lengths_Å": {"H93–H104": 2.11, "B102–O92": 1.73, "O92–H93": 0.97, "B102–H104": 1.71, "B106–H104": 1.21}, "angles_deg": {"O92–H93–H104": 80, "B102–H104–H93": 74, "B106–H104–H93": 148, "H93–O92–B102": 117, "H104–B102–O92": 77}, "imaginary_wavenumber_per_cm": 499, "bonded_neighbours_Å": {"O92": "H93 0.97, Si71 1.68, B102 1.73", "H93": "O92 0.97", "B102": "H103 1.19, H105 1.20, H108 1.45, O92 1.73, B106 1.91", "H104": "B106 1.21", "B106": "H109 1.19, H107 1.21, H104 1.21, H108 1.24, B102 1.91"}, "bader_charges_e": {"O92": -1.44, "H93": 0.63, "B102": 1.92, "H104": -0.58, "B106": 1.8}, "gap_eV": {"r²SCAN+rVV10": 5.9, "HSE06-D3(BJ)": 6.73}, "dipole_e_Å": -0.72}, {"state": "intermediate 1", "is": "a minimum", "energy_eV": 0.02, "lengths_Å": {"H93–H104": 2.02, "B102–O92": 1.57, "O92–H93": 0.97, "B102–H104": 2.43, "B106–H104": 1.21}}, {"state": "intermediate 2", "is": "a minimum", "energy_eV": 0.09, "lengths_Å": {"H93–H104": 1.59, "B102–O92": 1.57, "O92–H93": 0.99, "B102–H104": 2.68, "B106–H104": 1.22}, "other_bonds_since_the_reactants": "B102–B106 parted"}, {"state": "saddle 2", "is": "a saddle", "energy_eV": 0.4, "lengths_Å": {"H93–H104": 0.93, "B102–O92": 1.47, "O92–H93": 1.37, "B102–H104": 2.69, "B106–H104": 1.31}, "angles_deg": {"O92–H93–H104": 166, "B102–H104–H93": 39, "B106–H104–H93": 88, "H93–O92–B102": 92, "H104–B102–O92": 58}, "imaginary_wavenumber_per_cm": 706, "bonded_neighbours_Å": {"O92": "B102 1.47, Si71 1.64", "H93": "H104 0.93", "B102": "H105 1.20, H103 1.20, H108 1.44, O92 1.47", "H104": "H93 0.93, B106 1.31", "B106": "H109 1.19, H107 1.20, H108 1.26, H104 1.31"}, "bader_charges_e": {"O92": -1.59, "H93": 0.43, "B102": 2.02, "H104": -0.44, "B106": 1.84}, "gap_eV": {"r²SCAN+rVV10": 6.05, "HSE06-D3(BJ)": 7.0}, "dipole_e_Å": -0.61, "other_bonds_since_the_reactants": "B102–B106 parted"}, {"state": "the path's end", "is": "a minimum", "energy_eV": -0.08, "lengths_Å": {"H93–H104": 0.83, "B102–O92": 1.35, "O92–H93": 4.03, "B102–H104": 3.85, "B106–H104": 1.37}, "bonded_neighbours_Å": {"O92": "B102 1.35, Si71 1.63", "H93": "H104 0.83, B106 1.38", "B102": "H103 1.20, H105 1.20, O92 1.35", "H104": "H93 0.83, B106 1.37", "B106": "H108 1.19, H107 1.20, H109 1.20, H104 1.37, H93 1.38"}, "bader_charges_e": {"O92": -1.64, "H93": -0.03, "B102": 2.11, "H104": -0.01, "B106": 1.82}, "gap_eV": {"r²SCAN+rVV10": 6.0, "HSE06-D3(BJ)": 7.01}, "dipole_e_Å": -0.45, "other_bonds_since_the_reactants": "H93–B106 formed, and B102–B106 and B102–H108 parted"}, {"state": "the surface after the step", "is": "a minimum", "lengths_Å": {"B102–O92": 1.35}, "bonded_neighbours_Å": {"O92": "B102 1.35, Si71 1.63", "B102": "H103 1.19, H105 1.20, O92 1.35", "B106": "H108 1.19, H109 1.21, H107 1.21, O56 1.73"}, "bader_charges_e": {"O92": -1.64, "B102": 2.11, "B106": 1.93}, "gap_eV": {"r²SCAN+rVV10": 5.73, "HSE06-D3(BJ)": 6.7}, "band_edges_from_the_vacuum_eV": {"r²SCAN+rVV10": {"highest_filled": -8.15, "lowest_empty": -2.42}, "HSE06-D3(BJ)": {"highest_filled": -8.91, "lowest_empty": -2.21}}, "dipole_e_Å": -0.97, "other_bonds_since_the_reactants": "O56–B106 formed, and B102–B106 and B102–H108 parted"}, {"state": "the leaving gas", "is": "a molecule of H₂", "lengths_Å": {"H93–H104": 0.74}, "bonded_neighbours_Å": {"H93": "H104 0.74", "H104": "H93 0.74"}, "bader_charges_e": {"H93": 0.0, "H104": 0.0}, "homo_lumo_gap_eV": {"r²SCAN+rVV10": 10.91, "HSE06-D3(BJ)": 11.49}}, {"state": "the settled product", "bonded_neighbours_Å": {"O92": "B102 1.35, Si71 1.63", "B102": "H103 1.19, H105 1.21, O92 1.35", "B106": "H107 1.20, H108 1.20, H109 1.21, O94 1.67"}, "bader_charges_e": {"O92": -1.63, "B102": 2.11, "B106": 1.94}, "gap_eV": {"r²SCAN+rVV10": 4.92, "HSE06-D3(BJ)": 5.85}, "dipole_e_Å": -0.79}], "vibrations_at_its_top": {"method": "r²SCAN+rVV10, harmonic, with imaginary wavenumbers written as negative", "moving_atoms": "H7B2O", "zero_point_energy_less_the_reactants_eV": 0.02, "wavenumbers_per_cm": [3759, 2658, 2606, 2552, 2530, 2472, 2368, 1451, 1201, 1185, 1175, 1135, 1113, 1097, 1023, 892, 856, 668, 647, 482, 450, 386, 335, 217, 199, 171, 118, 108, 75, -505]}, "positions_Å": {"saddle 1": "Si71 10.24 0.65 14.42; O92 11.05 0.84 15.87; H93 10.53 1.18 16.62; B102 12.76 1.04 15.96; H103 13.08 0.45 16.95; H104 12.18 2.48 16.67; H105 12.96 0.49 14.91; B106 13.18 2.90 16.12; H107 12.92 3.56 15.14; H108 13.85 1.95 15.69; H109 13.85 3.37 16.99", "the surface after the step": "O56 13.74 4.55 12.74; Si71 10.27 0.76 14.48; O92 11.16 1.00 15.82; B102 12.44 0.66 16.12; H103 12.91 1.08 17.13; H105 13.05 -0.05 15.37; B106 13.88 4.01 14.38; H107 12.92 3.30 14.52; H108 14.95 3.48 14.43; H109 13.82 5.06 14.97"}, "notes_on_the_results": {"doubts": ["By intermediate 2, B102–B106 parted too. The energies include that.", "By the path's end, H93–B106 formed, and B102–H108 parted too. The energies include that.", "By the surface after the step, O56–B106 formed too. The energies include that."]}}], "rates": {"about": "Rates are by transition-state theory, from each named method's energies on r²SCAN+rVV10's structures, with a value for each temperature. The spread is the range of the methods' logarithms. rev-vdW-DF2 and optB88-vdW are close kin, so their agreement shows little. Gases are ideal, with their translation, rigid rotation, symmetry number and spin. Calculated vibrations are r²SCAN+rVV10's harmonic ones, of the whole molecule and of the surface's light atoms that it engages. A small imaginary one counts as real, and any under 50 cm⁻¹ is raised to that. Every site is taken to cover 0.2 nm², to match the calculated one, to ignore its neighbours and to trap each molecule that strikes it while it's empty. Desorption follows from that by detailed balance. “At once” marks a constant over kT/h, about 10¹³ s⁻¹, where this theory fails and no spread is given. A reaction's rate is how fast an unreacted site is converted for good, if that were its only reaction. A product can fall back until its by-product leaves, or until a further step uses it up, which is assumed to take a second. Only the time that a site spends unreacted is counted, so a rate can exceed that step's. The rate includes the wait for a molecule, so it can't exceed the collisions, and methods that all reach that limit may still differ on the barrier. Tunnelling, other conformers and a weakly bound molecule's free gliding are left out, so the spread isn't the whole error. These are single steps on an ideal face, and not rates of growth.", "celsius": [150, 250, 350, 450], "gas_pressure_Pa": 10, "log10_collisions_with_a_site_per_second": [4.7, 4.6, 4.6, 4.6], "the_whole_molecule": {"vibrations": "calculated", "entropy_of_adsorption_J_per_mol_K_at_250_C_and_1_bar": -117, "desorption": {"log10_prefactor_per_second_at_250_C": 14.5, "arrhenius_activation_energy_eV_at_250_C": {"r²SCAN+rVV10": 0.28, "rev-vdW-DF2": 0.28, "optB88-vdW": 0.41, "HSE06-D3(BJ)": 0.34, "ωB97M-V": 0.3}, "log10_rate_constant_per_second": {"r²SCAN+rVV10": [11.2, 11.9, 12.3, 12.6], "rev-vdW-DF2": [11.2, 11.9, 12.3, 12.5], "optB88-vdW": [9.7, 10.6, 11.2, 11.7], "HSE06-D3(BJ)": [10.5, 11.3, 11.8, 12.2], "ωB97M-V": [10.9, 11.6, 12.1, 12.4], "spread": [1.5, 1.3, 1.1, 0.9]}}, "log10_share_of_sites_taken_if_it_did_not_react": {"r²SCAN+rVV10": [-6.6, -7.3, -7.7, -8.0], "rev-vdW-DF2": [-6.5, -7.2, -7.7, -8.0], "optB88-vdW": [-5.0, -6.0, -6.6, -7.1], "HSE06-D3(BJ)": [-5.8, -6.7, -7.2, -7.6], "ωB97M-V": [-6.2, -7.0, -7.5, -7.8], "spread": [1.6, 1.3, 1.1, 0.9]}}, "reactions": [{"equation": "O–H* + B₂H₆ → O–BH₂* + BH₃* + H₂, with further changes of bonds", "vibrations": "calculated", "over_its_transition_state_from_the_bound_molecule": {"log10_prefactor_per_second_at_250_C": 11.1, "arrhenius_activation_energy_eV_at_250_C": {"r²SCAN+rVV10": 0.87, "rev-vdW-DF2": 0.9, "optB88-vdW": 0.95, "HSE06-D3(BJ)": 0.93, "ωB97M-V": 0.96}, "log10_rate_constant_per_second": {"r²SCAN+rVV10": [0.7, 2.7, 4.0, 5.0], "rev-vdW-DF2": [0.4, 2.4, 3.8, 4.8], "optB88-vdW": [-0.2, 1.9, 3.4, 4.5], "HSE06-D3(BJ)": [0.0, 2.1, 3.6, 4.6], "ωB97M-V": [-0.3, 1.9, 3.4, 4.4], "spread": [1.0, 0.8, 0.6, 0.6]}}, "log10_reverse_rate_constant_per_second": {"r²SCAN+rVV10": [1.6, 3.2, 4.2, 4.9], "rev-vdW-DF2": [0.9, 2.6, 3.7, 4.5], "optB88-vdW": [-0.2, 1.7, 3.0, 3.9], "HSE06-D3(BJ)": [2.0, 3.5, 4.4, 5.1], "ωB97M-V": [0.6, 2.3, 3.5, 4.3], "spread": [2.2, 1.8, 1.4, 1.2]}, "desorption_of_its_by_product": {"log10_prefactor_per_second_at_250_C": 12.4, "arrhenius_activation_energy_eV_at_250_C": {"r²SCAN+rVV10": 0.05, "rev-vdW-DF2": 0.04, "HSE06-D3(BJ)": 0.11}, "log10_rate_constant_per_second": {"r²SCAN+rVV10": [11.7, 11.9, 11.9, 12.0], "rev-vdW-DF2": [11.9, 12.0, 12.1, 12.1], "optB88-vdW": [12.4, 12.4, 12.4, 12.4], "HSE06-D3(BJ)": [11.0, 11.3, 11.5, 11.6], "ωB97M-V": ["at once", 12.9, 12.9, 12.8], "spread": [null, 1.6, 1.4, 1.2]}}, "log10_chance_that_a_colliding_molecule_reacts_before_it_leaves": {"r²SCAN+rVV10": [-10.6, -9.2, -8.3, -7.6], "rev-vdW-DF2": [-10.8, -9.5, -8.5, -7.7], "optB88-vdW": [-9.9, -8.7, -7.8, -7.2], "HSE06-D3(BJ)": [-10.5, -9.2, -8.3, -7.5], "ωB97M-V": [-11.2, -9.7, -8.7, -7.9], "spread": [1.3, 1.0, 0.9, 0.7]}, "log10_rate_per_site_per_second": {"r²SCAN+rVV10": [-5.9, -4.6, -3.7, -3.0], "rev-vdW-DF2": [-6.2, -4.8, -3.9, -3.2], "optB88-vdW": [-5.2, -4.1, -3.2, -2.6], "HSE06-D3(BJ)": [-5.8, -4.5, -3.6, -3.0], "ωB97M-V": [-6.5, -5.1, -4.1, -3.4], "spread": [1.3, 1.0, 0.9, 0.8]}}]}, "run_times": ["placing of the adsorbate's starts, by geometry alone: 3 s on 4 vCPUs (Intel Xeon).", "relaxations with a learned potential, and not DFT, 2 runs (109 atoms): 1 to 40 s each on one shared H100.", "anneals by molecular dynamics, and relaxations with a learned potential, and not DFT, 2 runs (107 to 109 atoms): 30 to 87 s each on one shared H100.", "search for poses with the learned potential PET-MAD-S 1.6.0 and D3 (109 atoms): 1,166 s on 16 vCPUs (Intel Xeon).", "r²SCAN+rVV10 relaxation, with the learned potential PET-MAD choosing the steps, 11 runs (101 to 109 atoms): 36 to 208 s each on 16 vCPUs (AMD EPYC, Intel Xeon).", "r²SCAN+rVV10 single point, with a search for lower electronic states, 12 runs (101 to 109 atoms): 43 to 151 s each on 16 vCPUs (AMD EPYC, Intel Xeon).", "r²SCAN+rVV10 relaxation of a molecule in the DFT code, with the learned potential PET-MAD choosing the steps, 2 runs (2 to 8 atoms): 14 to 41 s each on 8 vCPUs (Intel Xeon).", "r²SCAN+rVV10 single point of a molecule in the DFT code, with a search for lower electronic states, 2 runs (2 to 8 atoms): 29 to 33 s each on 8 vCPUs (AMD EPYC, Intel Xeon).", "search for the step's paths with the learned potential PET-MAD and D3(BJ) (109 atoms): 6,000 s on 16 vCPUs (AMD EPYC).", "first guesses at the step's saddles with the learned potential PET-MAD and D3(BJ) (109 atoms): 284 s on 16 vCPUs (Intel Xeon).", "searches for saddles and their ends with a learned potential, and not DFT, 3 runs (109 atoms): 20 to 440 s each on one shared H100.", "turning groups about their bonds, with no energies: 3 s on 4 vCPUs (AMD EPYC).", "checks of the proposed structures with the learned potential PET-MAD and D3(BJ) (109 atoms): 402 s on 8 vCPUs (AMD EPYC).", "r²SCAN+rVV10 search for saddles and their ends in the DFT code, with the learned potential PET-MAD choosing the steps (109 atoms): 1,491 s on 32 vCPUs (Intel Xeon).", "rev-vdW-DF2 single point, with a search for lower electronic states, 3 runs (101 to 109 atoms): 30 to 103 s each on 16 vCPUs (AMD EPYC, Intel Xeon).", "optB88-vdW single point, with a search for lower electronic states, 3 runs (101 to 109 atoms): 28 to 45 s each on 16 vCPUs (AMD EPYC).", "HSE06-D3(BJ) single point, with a search for lower electronic states, 2 runs (107 to 109 atoms): 213 to 230 s each on 16 vCPUs (AMD EPYC, Intel Xeon).", "ωB97M-V single point, with a search for lower electronic states, 2 runs (107 to 109 atoms): 593 to 1,186 s each on 16 vCPUs (Intel Xeon).", "rev-vdW-DF2 single point of a molecule in the DFT code, with a search for lower electronic states, 2 runs (2 to 8 atoms): 26 to 43 s each on 8 vCPUs (Intel Xeon).", "optB88-vdW single point of a molecule in the DFT code, with a search for lower electronic states, 2 runs (2 to 8 atoms): 30 to 44 s each on 8 vCPUs (Intel Xeon).", "HSE06-D3(BJ) single point of a molecule in the DFT code, with a search for lower electronic states, 2 runs (2 to 8 atoms): 29 to 41 s each on 8 vCPUs (Intel Xeon).", "ωB97M-V single point of a molecule in the DFT code, with a search for lower electronic states, 2 runs (2 to 8 atoms): 64 to 121 s each on 8 vCPUs (Intel Xeon).", "HSE06-D3(BJ) single point, with a search for lower electronic states (101 atoms): 16 s on one H200.", "ωB97M-V single point, with a search for lower electronic states (101 atoms): 32 s on one H200.", "rev-vdW-DF2 single points on 5 structures in the DFT code, with a search for lower electronic states (109 atoms): 517 s on 16 vCPUs (Intel Xeon).", "optB88-vdW single points on 5 structures in the DFT code, with a search for lower electronic states (109 atoms): 253 s on 16 vCPUs (Intel Xeon).", "HSE06-D3(BJ) single points on 5 structures in the DFT code, with a search for lower electronic states (109 atoms): 1,504 s on 16 vCPUs (Intel Xeon).", "ωB97M-V single points on 5 structures in the DFT code, with a search for lower electronic states (109 atoms): 7,451 s on 16 vCPUs (Intel Xeon).", "r²SCAN+rVV10 force constants by finite differences in the DFT code, 6 runs (101 to 109 atoms): 96 to 2,038 s each on 16 vCPUs (AMD EPYC, Intel Xeon).", "r²SCAN+rVV10 force constants by finite differences in the DFT code, 2 runs (2 to 8 atoms): 27 to 298 s each on 8 vCPUs (AMD EPYC, Intel Xeon)."]}